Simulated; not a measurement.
{"formula": "ZnMnTi(PO4)3", "space_group": "Cc", "property": "refractive index and optical absorption", "method": {"name": "r²SCAN+U by independent particles, moved to HSE06's gap, without excitons, local fields, phonons or spin–orbit coupling", "program": "dft", "known_error": "We have no test on magnets, and in our tests on 54 other crystals with direct gaps over 1.2 eV, it missed the refractive index measured below the gap by 3% on average."}, "notes": ["The onsets share the error of HSE06's gap. In our tests on 44 magnetic insulators of 3d metals, HSE06 missed the measured gap, mostly an edge of absorption, by 0.7 eV on average, and was usually too wide.", "Coordinates of k are in the reciprocal axes of the conventional cell.", "The remaining notes are on the crystal's structure and ground state.", "In our tests on oxides, the gap in r²SCAN with a U missed measured ones by 0.5 eV on average, and was about as often too wide as too narrow.", "r²SCAN+U can choose the wrong magnetic order, or give one to a crystal that really has none.", "With a U, an order of the d orbitals can distort a crystal far more than it really does."], "caution": "Some of these results are doubtful; see the notes after them.", "structure": {"cell": {"a": 14.432, "b": 8.515, "c": 8.566, "beta": 124.59}, "sites": [["Zn", "4a", 0, 0.246, 0], ["Mn", "4a", 0.1405, 0.2543, 0.8564], ["Ti", "4a", 0.353, 0.2483, 0.6438], ["P", "4a", 0.0976, 0.3998, 0.4505], ["P", "4a", 0.2447, 0.041, 0.2562], ["P", "4a", 0.3948, 0.3976, 0.0425], ["O", "4a", 0.0118, 0.325, 0.2536], ["O", "4a", 0.0811, 0.3507, 0.5998], ["O", "4a", 0.0814, 0.4192, 0.9315], ["O", "4a", 0.1517, 0.1439, 0.1003], ["O", "4a", 0.1947, 0.0631, 0.8332], ["O", "4a", 0.2135, 0.3492, 0.4978], ["O", "4a", 0.2827, 0.3543, 0.0057], ["O", "4a", 0.303, 0.0622, 0.6868], ["O", "4a", 0.3399, 0.146, 0.4148], ["O", "4a", 0.4021, 0.3436, 0.8778], ["O", "4a", 0.4128, 0.4218, 0.5545], ["O", "4a", 0.4846, 0.326, 0.2368]], "relaxed_in": "r²SCAN+U (U = 1.7 eV on Mn and 1.4 eV on Ti)", "starting_structure": "a calculated one from the Materials Project"}, "values": {"refractive_index_at_long_wavelengths": 1.81, "electronic_permittivity": 3.28, "refractive_index_at_589_nm": 1.87, "refractive_index_at_589_nm_by_polarisation": {"nearly perpendicular to the ab plane": 1.84, "along b": 1.88, "at 3° from a": 1.89}, "birefringence_at_long_wavelengths": 0.046, "birefringence_at_589_nm": 0.048, "abbe_number": 15, "onset_of_direct_absorption_at_1_per_μm_eV": 2.87, "onset_above_band_gap_eV": 0.07, "onset_of_direct_absorption_at_10_per_μm_eV": 3.24, "direct_absorption_at_589_nm_per_μm": 0, "efficiency_of_an_ideal_solar_cell_0.5_μm_thick_by_direct_absorption_percent": 5.5}, "ground_state": {"method": "r²SCAN+U", "program": "dft", "energy_above_hull_meV_per_atom": 31, "magnetic_order": "ferromagnetic"}, "notes_on_the_results": {"notes": ["Every transition is moved up by 1.64 eV, which makes the least direct gap 2.83 eV, as in HSE06. That is also its band gap, to within 0.02 eV.", "The transition across r²SCAN+U's least direct gap, at the zone-boundary point k = (1, 0, 0), is forbidden or nearly so: its Kane energy 2|p|²/m is under 0.01 eV. The first transition at that point whose mean Kane energy is 1 eV or more lies 2.78 eV higher.", "Some polarisation reaches 1 per μm at 2.85 eV, and at 3.16 eV all of them do, a spread of 0.31 eV. The first polarisation lies along c and the last perpendicular to the bc plane, 88° apart.", "Up to 10 eV, the mean ε₂, smoothed by 0.1 eV, has 5 peaks, of which the lowest in energy and the most prominent are 1.2 at 3.3 eV, 2.8 at 5.7 eV, 2.1 at 6.8 eV and 2.2 at 8.9 eV.", "Sunlight (AM1.5G) offers 3.1 mA/cm² above the band gap of 2.81 eV, of which a film 500 nm thick on a mirror, with no reflection at its front, absorbs 2.4. With only the radiative loss of a perfect absorber with that gap, a film's efficiency would be 5.5%. That is as uncertain as the absorption near the edge.", "The shift exceeds the gap that it corrects, so the strength of the absorption near the edge is uncertain. Where that absorption is strong, the index is uncertain too, even at long wavelengths. In a magnet one shift for all transitions is crude, and those within an ion's own shell, which colour many such crystals, are missing.", "The remaining notes are on the crystal's structure and ground state.", "The crystal's relaxation began in space group R3c with 36 atoms in the primitive cell, and didn't keep that symmetry.", "The gap depends on the magnetic order: on the k-points of the final runs in r²SCAN+U, an order with opposed spins at +4.3 meV per Mn has a gap about 0.4 eV wider than the given order's."]}, "run_times": {"this_property": ["HSE06 single point with band energies (36 atoms, 16 k-points, bands at 4 k-points, spin-polarised): 98 s on 16 vCPUs (AMD EPYC).", "r²SCAN+U single point with independent-particle optics (36 atoms, 128 k-points, 248 bands, k·p interpolation between the k-points, spin-polarised): 4.2 min on 16 vCPUs (AMD EPYC).", "r²SCAN+U single point with independent-particle optics (36 atoms, 128 k-points, 1 k-point for the optics, 65 empty bands, spin-polarised): 3.3 min on 16 vCPUs (AMD EPYC).", "Together these used 2.4 vCPU-hours."]}}